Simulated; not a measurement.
{"fragment": "AlH3Cl", "formula": "AlH3Cl", "face": "Mo(110)", "about": "Part of a network of reactions for the thermal atomic layer deposition of Mo on itself. The slab was cut from the crystal at rev-vdW-DF2's lattice (a = 3.149 Å), and is 6.7 Å thick, with its lowest 50% of atoms held. In rev-vdW-DF2's tests of this slab with Cl, CO and an adatom, a finer k-mesh than the energies' moved an energy of adsorption by up to 0.03 eV (1.5%), a wider cell (where the site was the same) by 0.02 eV (0.8%), and more held layers by 0.02 eV (0.9%), where the percentages are of those energies' mean size. ", "method": "Plane-wave PAW DFT. rev-vdW-DF2 made the structures and vibrations, from starts that learned potentials proposed, and r²SCAN+rVV10, optB88-vdW and RPBE are single points on those structures. optB88-vdW is close kin to rev-vdW-DF2, so their agreement shows little, and RPBE has no dispersion, so it binds large fragments too weakly. A star marks what is adsorbed. Each fragment is alone in its cell on a clean face, where a film that grows is crowded and rough. Energies are electronic, with no zero-point energy unless they say so. The slab is Mo64, with its lowest 32 atoms held, in a cell of 1.12 nm² by 25 Å, with a dipole correction. Its k-mesh is 2×2 shifted for structures and 3×3 for energies, which are extrapolated from a Gaussian smearing of 0.2 eV. Each energy had a search for lower electronic states. rev-vdW-DF2's also tested for a magnet, and the other methods have spin only where it found one. Free molecules and solids were relaxed in rev-vdW-DF2 too, in cells and meshes of their own, and each method has one cutoff for them and the slab. Atoms count as bonded within 1.22 times the sum of their covalent radii plus 0.1 Å, and hollows of different stacking aren't told apart. Wavenumbers are with the slab held still, so by the reduced mass the stretch of a bond to one of its atoms is too low, by up to about half where that atom is much the lighter.", "search": "The learned potential PET-MAD relaxed 40 starts, which were made by docking it at random sites. It then tried 16 changes to the lowest. Another learned potential relaxed 96 more starts. DFT relaxed 4 of the proposed structures. Its state came from none of those searches' starts, but from a second search or a saddle's descent.", "known_errors": ["Against 9 binding energies of H, O and small molecules on Ru, Rh and Ir, derived from measurements, the mean absolute error was 0.33 eV (29% of the mean size) in rev-vdW-DF2, 0.49 (43%) in r²SCAN+rVV10, 0.33 (29%) in optB88-vdW and 0.29 (25%) in RPBE. In rev-vdW-DF2, all of them were too strong. RPBE's error is mostly that of NH₃ and two alkanes, which it binds too weakly or not at all. In rev-vdW-DF2, 7 differences between them of over 0.2 eV (0.61 on average) were 25% off, and 100% had the right sign. So rev-vdW-DF2 missed our pass mark (0.2 eV and 25%, with differences under 50% off and 85% right in sign). Trends between faces are barely tested. No measured case had a halogen, a precursor or a large ligand, or was on Mo or a compound.", "In all 26 whole reactions that were checked against tabulated enthalpies (of metal halides, carbonyls and RuO₄), all four methods put the way from the gaseous precursor to the film too far uphill, by a mean 1.6 to 1.9 eV a molecule (47% to 57% of the mean size). Their spread doesn't show this error, and how it's shared among the steps is unknown.", "A random 75 early fragments were searched again, about three times as hard and from another seed. In rev-vdW-DF2 that found a state over 0.1 eV lower (3% of a mean formation energy) in 6 of them, by at most 0.8 eV. The larger ones among them had had about 50 to 65 starts on PET-MAD, where later ones have 112."], "first_starts_that_became_something_else_on_PET-MAD": {"AlH* + Cl* + 2 H*": 11, "AlCl* + 3 H*": 9, "Al* + Cl* + 3 H*": 6, "AlHCl* + 2 H*": 4, "others": 9}, "formation_energy_eV": {"reaction": "Al(solid) + HCl(g) + H2(g) → AlH3Cl*", "rev-vdW-DF2": -3.45, "r²SCAN+rVV10": -3.8, "optB88-vdW": -3.54, "RPBE": -2.82, "range": "0.98 eV, 29% of their mean size (0.35 eV without RPBE)", "signs": "agree"}, "in_rev-vdW-DF2": {"bonded": "Al to 3 Mo; H to 1 Mo (×2); H to 3 Mo", "bonds_to_the_slab_Å": {"Al1–Mo(s)": [2.69, 2.74, 2.74], "H3–Mo(s)": [1.83], "H4–Mo(s)": [1.89, 2.0, 2.0], "H5–Mo(s)": [1.83]}, "own_bonds_Å": {"Al1–Cl2": 2.11, "Al1–H3": 1.84, "Al1–H5": 1.84}, "bader_charge_e": -0.66, "bader_charges_e": {"Al1": 1.78, "Cl2": -0.8, "H3": -0.57, "H4": -0.5, "H5": -0.57}, "work_function_eV": {"clean": 4.84, "with_it": 5.31}, "d_band_centre_of_the_bonded_atoms_when_clean_eV": -0.21, "largest_move_of_a_slab_atom_Å": 0.14, "wavenumbers_cm-1": "41 60 147 169 187 352 370 547 810 817 961 1006 1390 1458 1472", "poses_and_their_eV_above_it_on_the_structures_mesh": [["Al to 3 Mo; H to 1 Mo (×2); H to 3 Mo", 0.0], ["Al to 4 Mo; Cl to 1 Mo; H to 1 Mo (×3)", 0.12]], "structure_Å": "Al1 0.00 0.00 2.19; Cl2 -0.26 0.19 4.28; H3 1.55 0.97 1.96; H4 1.37 -0.97 1.03; H5 -0.40 -1.78 1.96; Mo(s) -1.20 0.85 -0.06; Mo(s) -0.22 -1.80 0.13; Mo(s) 1.62 0.80 0.13; Mo(s) 2.65 -1.87 -0.03"}, "doubts": ["Some of these results are doubtful; see the notes after them."], "notes_on_the_results": {"doubts": ["It is 0.12 eV higher in rev-vdW-DF2 in the lowest pose found with no bond past the usual limit.", "In DFT 2 of its 4 starts didn't stay whole, and the lowest of those became AlH* + Cl* + 2 H*, so this minimum may be a high and short-lived one, whose energy is no guide to how strongly the face binds it."]}, "run_times": ["a search for a fragment's poses with the learned potential PET-MAD (69 atoms): 248 s on 16 vCPUs (Intel Xeon).", "relaxations with a learned potential, and not DFT (69 atoms): 19 s on one shared H100.", "rev-vdW-DF2 relaxation of a slab, 5 runs (64 to 69 atoms): 29 to 186 s each on 16 vCPUs (AMD EPYC, Intel Xeon).", "rev-vdW-DF2 single point on a slab, with a search for lower electronic states, 3 runs (64 to 69 atoms): 20 to 281 s each on 16 vCPUs (AMD EPYC).", "r²SCAN+rVV10 single point on a slab, with a search for lower electronic states, 2 runs (64 to 69 atoms): 157 to 166 s each on 16 vCPUs (AMD EPYC).", "optB88-vdW single point on a slab, with a search for lower electronic states, 2 runs (64 to 69 atoms): 41 to 56 s each on 16 vCPUs (AMD EPYC).", "RPBE single point on a slab, with a search for lower electronic states, 2 runs (64 to 69 atoms): 45 to 121 s each on 16 vCPUs (AMD EPYC, Intel Xeon).", "rev-vdW-DF2 force constants of an adsorbate by finite differences in the DFT code (69 atoms): 497 s on 16 vCPUs (Intel Xeon)."]}